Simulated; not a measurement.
{"material": "Si₀.₃₁₂₅Ge₀.₆₈₇₅/Si₀.₁₅₆₂₅Ge₀.₈₄₃₇₅ on Si₀.₂₅Ge₀.₇₅(001)", "family": "junctions of silicon, germanium and tin", "design": {"substrate": "Si0.25Ge0.75", "face": "001", "first": "Si0.3125Ge0.6875", "second": "Si0.15625Ge0.84375"}, "junction": "Si₀.₃₁₂₅Ge₀.₆₈₇₅/Si₀.₁₅₆₂₅Ge₀.₈₄₃₇₅ on Si₀.₂₅Ge₀.₇₅(001)", "substrate": "Si0.25Ge0.75", "face": "001", "method": "VASP. Each layer is strained to the substrate's lattice and relaxed in r²SCAN+rVV10. Its band edges are HSE06's, plus the shift that spin–orbit coupling gives the valence edge in r²SCAN. A superlattice of the two, relaxed in r²SCAN, lines them up. An alloy's conduction edge is the centre of its lowest unfolded valley. Its valence edge comes from the centre of its cell's three top levels, split again by the standard three-band formula, with its parents' calculated splitting under this strain and the cell's own strength of spin–orbit coupling.", "check_against_measurements": {"summary": "Against 19 measured junctions on (001), the barrier for holes missed by 0.10 eV on average, which passed narrowly. Most were measured by only one laboratory each, 17 have pure silicon as one side, and only three differ in tin, by up to 10%. The four barriers for electrons all join silicon to alloys with at most 35% germanium, so those in germanium-rich or tin alloys are unchecked, as are junctions of germanium with its tin alloys, the (110) face and the gaps.", "properties": {"barrier for holes": {"bar": "met", "least_change_taken_as_resolved": "0.2 eV"}, "barrier for electrons": {"bar": "missed, with only four measured junctions against the six needed, though those were 0.05 eV off on average", "least_change_taken_as_resolved": "0.2 eV"}}}, "limits": "The atoms are at rest and the interfaces abrupt. Each layer is taken as coherent and uniform, whether or not it could be grown so. This method's gaps are mostly too small, by up to about 0.3 eV in cubic III–V compounds, 0.5 in cubic II–VI ones and 0.9 in ZnO, so it can close a narrow gap that is really open. Against the centre of the top levels in cells of 256 atoms, in r²SCAN without spin–orbit coupling, an alloy's valence edge was mostly within 0.04 eV, but up to 0.12 too low in alloys of very unlike anions, whose highest, partly localised level lay up to 0.18 above it. The small cell also mixes the valleys, so the conduction edge can lie 0.3 eV above the cell's lowest level, and is then uncertain by about 0.1.", "definition": "A barrier is the step in energy that a carrier meets in passing from the first layer into the second, as the mean of the superlattice's two interfaces. For electrons it is the second layer's conduction edge less the first's, and for holes the first layer's valence edge less the second's.", "barriers_eV": {"HSE06": {"electrons": 0.135, "holes": -0.115}, "HSE06 with spin–orbit coupling": {"electrons": 0.135, "holes": -0.138}}, "alignment_as_calculated": "of type II, with electrons in the first layer and holes in the second, whose edges lie 0.76 eV apart, though its smaller barrier is near enough to zero for the method's error to change the type", "first_layer": {"material": "Si0.3125Ge0.6875", "cell": "one special quasirandom structure of 32 atoms", "unstrained_a_by_Vegards_law_A": 5.582, "mean_strain_in_plane_percent": 0.25, "strain_along_growth_axis_percent": -0.38, "mean_tensile_stress_in_plane_GPa": 0.6, "mean_bond_lengths_A": {"Ge–Ge": 2.442, "Si–Ge": 2.404, "Si–Si": 2.367}, "band_gap_eV": {"HSE06": 0.964, "HSE06 with spin–orbit coupling": 0.902}, "HSE06_valleys_above_conduction_edge_eV": {"Δ": [0.09, 0.09, 0.0], "X": [0.19, 0.19, 0.09], "L": [0.2, 0.21, 0.21, 0.21], "Γ": [0.89]}, "splitting_of_top_two_valence_bands_from_its_parents_under_this_strain_eV": 0.023, "small_cells_own_highest_level_above_the_valence_edge_eV": 0.001, "structure_before_relaxing": {"cell_A": [[7.914, 0.0, 0.0], [0.0, 7.914, 0.0], [0.0, 0.0, 11.138]], "symbols": ["Si", "Si", "Ge", "Ge", "Si", "Ge", "Si", "Si", "Si", "Ge", "Ge", "Ge", "Ge", "Ge", "Si", "Ge", "Ge", "Ge", "Ge", "Si", "Ge", "Ge", "Ge", "Ge", "Ge", "Ge", "Ge", "Ge", "Ge", "Ge", "Si", "Si"], "positions_A": [[0.0, 0.0, 0.696], [1.978, 0.0, 2.088], [1.978, 1.978, 3.481], [0.0, 1.978, 4.873], [0.0, 0.0, 6.265], [1.978, 0.0, 7.657], [1.978, 1.978, 9.049], [0.0, 1.978, 10.442], [0.0, 3.957, 0.696], [1.978, 3.957, 2.088], [1.978, 5.935, 3.481], [0.0, 5.935, 4.873], [0.0, 3.957, 6.265], [1.978, 3.957, 7.657], [1.978, 5.935, 9.049], [0.0, 5.935, 10.442], [3.957, 0.0, 0.696], [5.935, 0.0, 2.088], [5.935, 1.978, 3.481], [3.957, 1.978, 4.873], [3.957, 0.0, 6.265], [5.935, 0.0, 7.657], [5.935, 1.978, 9.049], [3.957, 1.978, 10.442], [3.957, 3.957, 0.696], [5.935, 3.957, 2.088], [5.935, 5.935, 3.481], [3.957, 5.935, 4.873], [3.957, 3.957, 6.265], [5.935, 3.957, 7.657], [5.935, 5.935, 9.049], [3.957, 5.935, 10.442]]}, "structure_after_relaxing": {"cell_A": [[7.914, 0.0, 0.0], [0.0, 7.914, 0.0], [0.0, 0.0, 11.121]], "symbols": ["Si", "Si", "Ge", "Ge", "Si", "Ge", "Si", "Si", "Si", "Ge", "Ge", "Ge", "Ge", "Ge", "Si", "Ge", "Ge", "Ge", "Ge", "Si", "Ge", "Ge", "Ge", "Ge", "Ge", "Ge", "Ge", "Ge", "Ge", "Ge", "Si", "Si"], "positions_A": [[0.03, 0.025, 0.684], [1.957, 0.001, 2.053], [1.997, 1.948, 3.464], [0.004, 1.949, 4.895], [0.004, -0.007, 6.28], [1.951, 0.003, 7.679], [1.944, 1.974, 9.062], [0.03, 1.975, 10.452], [0.006, 3.932, 0.664], [1.952, 3.956, 2.058], [1.962, 5.966, 3.44], [0.009, 5.967, 4.888], [0.008, 3.966, 6.275], [1.978, 3.954, 7.702], [1.996, 5.939, 9.056], [0.005, 5.939, 10.432], [3.927, -0.03, 0.678], [5.959, 0.006, 2.047], [5.916, 1.974, 3.487], [3.952, 1.974, 4.86], [3.952, 0.026, 6.257], [5.961, -0.024, 7.656], [5.972, 1.97, 9.068], [3.928, 1.969, 10.404], [3.953, 3.986, 0.656], [5.963, 3.951, 2.052], [5.952, 5.94, 3.463], [3.948, 5.94, 4.851], [3.947, 3.931, 6.25], [5.933, 3.98, 7.678], [5.918, 5.944, 9.061], [3.953, 5.944, 10.384]]}}, "second_layer": {"material": "Si0.15625Ge0.84375", "cell": "one special quasirandom structure of 32 atoms", "unstrained_a_by_Vegards_law_A": 5.616, "mean_strain_in_plane_percent": -0.36, "strain_along_growth_axis_percent": 0.15, "mean_tensile_stress_in_plane_GPa": -0.4, "mean_bond_lengths_A": {"Ge–Ge": 2.44, "Si–Ge": 2.4, "Si–Si": 2.362}, "band_gap_eV": {"HSE06": 0.984, "HSE06 with spin–orbit coupling": 0.899}, "HSE06_valleys_above_conduction_edge_eV": {"L": [0.0, 0.02, 0.01, 0.01], "Δ": [0.02, 0.02, 0.05], "X": [0.14, 0.15, 0.17], "Γ": [0.44]}, "splitting_of_top_two_valence_bands_from_its_parents_under_this_strain_eV": 0.033, "small_cells_own_highest_level_above_the_valence_edge_eV": -0.0, "structure_before_relaxing": {"cell_A": [[7.914, 0.0, 0.0], [0.0, 7.914, 0.0], [0.0, 0.0, 11.27]], "symbols": ["Si", "Ge", "Ge", "Ge", "Si", "Ge", "Ge", "Ge", "Ge", "Ge", "Ge", "Ge", "Si", "Ge", "Ge", "Ge", "Ge", "Ge", "Si", "Si", "Ge", "Ge", "Ge", "Ge", "Ge", "Ge", "Ge", "Ge", "Ge", "Ge", "Ge", "Ge"], "positions_A": [[0.0, 0.0, 0.704], [1.978, 0.0, 2.113], [1.978, 1.978, 3.522], [0.0, 1.978, 4.931], [0.0, 0.0, 6.339], [1.978, 0.0, 7.748], [1.978, 1.978, 9.157], [0.0, 1.978, 10.565], [0.0, 3.957, 0.704], [1.978, 3.957, 2.113], [1.978, 5.935, 3.522], [0.0, 5.935, 4.931], [0.0, 3.957, 6.339], [1.978, 3.957, 7.748], [1.978, 5.935, 9.157], [0.0, 5.935, 10.565], [3.957, 0.0, 0.704], [5.935, 0.0, 2.113], [5.935, 1.978, 3.522], [3.957, 1.978, 4.931], [3.957, 0.0, 6.339], [5.935, 0.0, 7.748], [5.935, 1.978, 9.157], [3.957, 1.978, 10.565], [3.957, 3.957, 0.704], [5.935, 3.957, 2.113], [5.935, 5.935, 3.522], [3.957, 5.935, 4.931], [3.957, 3.957, 6.339], [5.935, 3.957, 7.748], [5.935, 5.935, 9.157], [3.957, 5.935, 10.565]]}, "structure_after_relaxing": {"cell_A": [[7.914, 0.0, 0.0], [0.0, 7.914, 0.0], [0.0, 0.0, 11.249]], "symbols": ["Si", "Ge", "Ge", "Ge", "Si", "Ge", "Ge", "Ge", "Ge", "Ge", "Ge", "Ge", "Si", "Ge", "Ge", "Ge", "Ge", "Ge", "Si", "Si", "Ge", "Ge", "Ge", "Ge", "Ge", "Ge", "Ge", "Ge", "Ge", "Ge", "Ge", "Ge"], "positions_A": [[-0.005, 0.008, 0.718], [1.951, 0.006, 2.1], [1.994, 1.974, 3.545], [-0.027, 1.979, 4.944], [-0.003, 0.005, 6.32], [1.955, 0.008, 7.698], [1.965, 1.974, 9.132], [-0.001, 1.95, 10.569], [-0.006, 3.948, 0.716], [1.977, 3.951, 2.122], [1.964, 5.94, 3.521], [-0.001, 5.935, 4.968], [-0.003, 3.952, 6.321], [1.951, 3.949, 7.704], [1.969, 5.94, 9.127], [-0.005, 5.963, 10.576], [3.961, 0.004, 0.709], [5.962, 0.032, 2.123], [5.922, 1.974, 3.544], [3.984, 1.974, 4.894], [3.962, 0.031, 6.298], [5.96, 0.004, 7.704], [5.948, 1.974, 9.132], [3.957, 1.978, 10.532], [3.962, 3.953, 0.709], [5.935, 3.926, 2.147], [5.948, 5.941, 3.521], [3.957, 5.94, 4.914], [3.962, 3.927, 6.298], [5.964, 3.953, 7.711], [5.945, 5.94, 9.127], [3.961, 5.936, 10.538]]}}, "superlattice_before_relaxing": {"cell_A": [[7.914, 0.0, 0.0], [0.0, 7.914, 0.0], [0.0, 0.0, 33.555]], "symbols": ["Si", "Si", "Ge", "Ge", "Si", "Ge", "Si", "Si", "Si", "Ge", "Ge", "Ge", "Ge", "Ge", "Si", "Ge", "Ge", "Ge", "Ge", "Si", "Ge", "Ge", "Ge", "Ge", "Ge", "Ge", "Ge", "Ge", "Ge", "Ge", "Si", "Si", "Si", "Si", "Ge", "Ge", "Si", "Ge", "Ge", "Ge", "Ge", "Ge", "Ge", "Si", "Ge", "Ge", "Ge", "Ge", "Si", "Ge", "Ge", "Ge", "Si", "Ge", "Ge", "Ge", "Ge", "Ge", "Ge", "Ge", "Si", "Ge", "Ge", "Ge", "Ge", "Ge", "Si", "Si", "Ge", "Ge", "Ge", "Ge", "Ge", "Ge", "Ge", "Ge", "Ge", "Ge", "Ge", "Ge", "Si", "Ge", "Ge", "Ge", "Ge", "Ge", "Ge", "Ge", "Ge", "Ge", "Si", "Si", "Ge", "Ge", "Ge", "Ge"], "positions_A": [[0.03, 0.025, 0.684], [1.957, 0.001, 2.053], [1.997, 1.948, 3.464], [0.004, 1.949, 4.895], [0.004, 7.907, 6.28], [1.951, 0.003, 7.679], [1.944, 1.974, 9.062], [0.03, 1.975, 10.452], [0.006, 3.932, 0.664], [1.952, 3.956, 2.058], [1.962, 5.966, 3.44], [0.009, 5.967, 4.888], [0.008, 3.966, 6.275], [1.978, 3.954, 7.702], [1.996, 5.939, 9.056], [0.005, 5.939, 10.432], [3.927, 7.884, 0.678], [5.959, 0.006, 2.047], [5.916, 1.974, 3.487], [3.952, 1.974, 4.86], [3.952, 0.026, 6.257], [5.961, 7.89, 7.656], [5.972, 1.97, 9.068], [3.928, 1.969, 10.404], [3.953, 3.986, 0.656], [5.963, 3.951, 2.052], [5.952, 5.94, 3.463], [3.948, 5.94, 4.851], [3.947, 3.931, 6.25], [5.933, 3.98, 7.678], [5.918, 5.944, 9.061], [3.953, 5.944, 10.384], [0.03, 0.025, 11.805], [1.957, 0.001, 13.174], [1.997, 1.948, 14.585], [0.004, 1.949, 16.016], [0.006, 3.932, 11.785], [1.952, 3.956, 13.179], [1.962, 5.966, 14.561], [0.009, 5.967, 16.009], [3.927, 7.884, 11.8], [5.959, 0.006, 13.168], [5.916, 1.974, 14.609], [3.952, 1.974, 15.981], [3.953, 3.986, 11.777], [5.963, 3.951, 13.173], [5.952, 5.94, 14.584], [3.948, 5.94, 15.972], [7.909, 0.008, 17.399], [1.951, 0.006, 18.781], [1.994, 1.974, 20.227], [7.887, 1.979, 21.626], [7.911, 0.005, 23.002], [1.955, 0.008, 24.38], [1.965, 1.974, 25.814], [7.913, 1.95, 27.251], [7.908, 3.948, 17.398], [1.977, 3.951, 18.803], [1.964, 5.94, 20.203], [7.913, 5.935, 21.65], [7.91, 3.952, 23.003], [1.951, 3.949, 24.386], [1.969, 5.94, 25.809], [7.909, 5.963, 27.258], [3.961, 0.004, 17.391], [5.962, 0.032, 18.804], [5.922, 1.974, 20.226], [3.984, 1.974, 21.576], [3.962, 0.031, 22.98], [5.96, 0.004, 24.385], [5.948, 1.974, 25.814], [3.957, 1.978, 27.214], [3.962, 3.953, 17.391], [5.935, 3.926, 18.828], [5.948, 5.941, 20.203], [3.957, 5.94, 21.596], [3.962, 3.927, 22.98], [5.964, 3.953, 24.393], [5.945, 5.94, 25.809], [3.961, 5.936, 27.22], [7.909, 0.008, 28.648], [1.951, 0.006, 30.03], [1.994, 1.974, 31.476], [7.887, 1.979, 32.875], [7.908, 3.948, 28.647], [1.977, 3.951, 30.052], [1.964, 5.94, 31.452], [7.913, 5.935, 32.899], [3.961, 0.004, 28.64], [5.962, 0.032, 30.053], [5.922, 1.974, 31.475], [3.984, 1.974, 32.825], [3.962, 3.953, 28.64], [5.935, 3.926, 30.077], [5.948, 5.941, 31.452], [3.957, 5.94, 32.845]]}, "superlattice_after_relaxing": {"cell_A": [[7.914, 0.0, 0.0], [0.0, 7.914, 0.0], [0.0, 0.0, 33.555]], "symbols": ["Si", "Si", "Ge", "Ge", "Si", "Ge", "Si", "Si", "Si", "Ge", "Ge", "Ge", "Ge", "Ge", "Si", "Ge", "Ge", "Ge", "Ge", "Si", "Ge", "Ge", "Ge", "Ge", "Ge", "Ge", "Ge", "Ge", "Ge", "Ge", "Si", "Si", "Si", "Si", "Ge", "Ge", "Si", "Ge", "Ge", "Ge", "Ge", "Ge", "Ge", "Si", "Ge", "Ge", "Ge", "Ge", "Si", "Ge", "Ge", "Ge", "Si", "Ge", "Ge", "Ge", "Ge", "Ge", "Ge", "Ge", "Si", "Ge", "Ge", "Ge", "Ge", "Ge", "Si", "Si", "Ge", "Ge", "Ge", "Ge", "Ge", "Ge", "Ge", "Ge", "Ge", "Ge", "Ge", "Ge", "Si", "Ge", "Ge", "Ge", "Ge", "Ge", "Ge", "Ge", "Ge", "Ge", "Si", "Si", "Ge", "Ge", "Ge", "Ge"], "positions_A": [[0.021, 0.016, 0.71], [1.962, 0.022, 2.051], [1.993, 1.947, 3.484], [0.005, 1.948, 4.916], [0.006, 7.901, 6.287], [1.95, 0.001, 7.69], [1.941, 1.974, 9.069], [0.032, 1.975, 10.459], [-0.004, 3.942, 0.687], [1.958, 3.935, 2.054], [1.974, 5.967, 3.419], [0.015, 5.968, 4.877], [0.011, 3.972, 6.281], [1.977, 3.955, 7.713], [1.996, 5.939, 9.064], [0.006, 5.938, 10.436], [3.935, 7.952, 0.674], [5.953, 0.013, 2.065], [5.92, 1.974, 3.511], [3.951, 1.974, 4.874], [3.949, 0.026, 6.267], [5.962, 7.886, 7.662], [5.974, 1.97, 9.073], [3.925, 1.969, 10.41], [3.964, 3.922, 0.649], [5.958, 3.945, 2.07], [5.938, 5.94, 3.471], [3.94, 5.94, 4.862], [3.944, 3.93, 6.261], [5.935, 3.983, 7.684], [5.918, 5.943, 9.069], [3.952, 5.944, 10.385], [0.032, 0.023, 11.807], [1.955, -0.006, 13.179], [2.0, 1.946, 14.577], [0.004, 1.945, 15.996], [0.007, 3.933, 11.787], [1.95, 3.963, 13.187], [1.954, 5.968, 14.586], [-0.006, 5.967, 16.042], [3.924, 7.879, 11.802], [5.96, 0.003, 13.164], [5.912, 1.973, 14.599], [3.951, 1.972, 15.972], [3.951, 3.99, 11.78], [5.965, 3.953, 13.171], [5.958, 5.94, 14.583], [3.961, 5.941, 15.976], [7.907, 0.018, 17.413], [1.956, 0.013, 18.779], [1.997, 1.973, 20.23], [7.886, 1.98, 21.624], [7.91, 0.002, 22.994], [1.954, 0.007, 24.374], [1.965, 1.975, 25.809], [7.913, 1.951, 27.245], [7.913, 3.938, 17.402], [1.984, 3.943, 18.8], [1.971, 5.939, 20.191], [7.912, 5.934, 21.633], [7.911, 3.954, 22.996], [1.95, 3.95, 24.381], [1.969, 5.939, 25.804], [7.909, 5.962, 27.252], [3.963, 0.032, 17.376], [5.956, 0.041, 18.805], [5.919, 1.977, 20.227], [3.984, 1.975, 21.578], [3.962, 0.03, 22.976], [5.962, 0.002, 24.379], [5.95, 1.974, 25.806], [3.959, 1.979, 27.208], [3.956, 3.924, 17.364], [5.928, 3.917, 18.815], [5.942, 5.937, 20.188], [3.958, 5.939, 21.59], [3.962, 3.928, 22.977], [5.966, 3.954, 24.386], [5.946, 5.94, 25.803], [3.963, 5.935, 27.213], [7.909, 0.008, 28.638], [1.95, 0.004, 30.02], [1.994, 1.973, 31.462], [7.89, 1.974, 32.864], [7.906, 3.948, 28.643], [1.977, 3.952, 30.044], [1.961, 5.94, 31.445], [7.919, 5.941, 32.907], [3.962, 0.002, 28.632], [5.965, 0.031, 30.043], [5.923, 1.967, 31.468], [3.981, 1.969, 32.81], [3.965, 3.955, 28.637], [5.937, 3.928, 30.081], [5.953, 5.948, 31.455], [3.953, 5.947, 32.836]]}, "run_times": ["r²SCAN+rVV10 relaxation of a strained layer in VASP, 2 runs (32 atoms): 1,520 to 4,111 s each on 16 vCPUs (Intel Xeon).", "r²SCAN and HSE06 levels of a strained layer in VASP, 2 runs (32 atoms): 3,483 to 4,453 s each on 16 vCPUs (AMD EPYC, Intel Xeon).", "r²SCAN levels of a strained layer, without and with spin–orbit coupling, in VASP, 2 runs (32 atoms): 752 to 913 s each on 16 vCPUs (AMD EPYC, Intel Xeon).", "r²SCAN relaxation of the superlattice in VASP (96 atoms): 1,001 s on 60 vCPUs (AMD EPYC)."]}